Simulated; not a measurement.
{"formula": "K3Ca2HgF9", "space_group": "P-3m1", "property": "relaxed structure and formation energy", "method": {"name": "r²SCAN", "program": "dft", "known_error": "On oxides and halides in our tests, it missed measured formation enthalpies by 0.07 eV per atom and volumes by 1% on average. Its competing phases and elements may have used any of our builds. Put on one zero, their energies agreed within 0.13 meV per atom in nine of ten, but about one magnetic run in fifty ended in another state."}, "notes": ["A learned potential took the relaxation's first steps, and DFT finished it. No distortion of lower symmetry was looked for, except any that an order of spins or orbitals brings, so the crystal may be unstable against one.", "The values with spin–orbit coupling rest on a further run, with no atom moved. All the others leave it out.", "The hull is built from a list of measured and predicted phases of these elements, in the same method. Most of those were relaxed by a learned potential and then loosely by DFT, which in a few left the potential's cell as it was.", "A label such as K1 counts that element's sites, in the structure's order.", "The formation energy is relative to bcc K, fcc Ca, solid Hg and F₂ molecules.", "Our list of phases has no other structure of this formula, so none was compared.", "The gap of a halide in r²SCAN is typically 25 to 35% too narrow, by our tests.", "With spin–orbit coupling a gap in r²SCAN is usually too narrow, so it needn't be nearer the real one than the gap without."], "structure": {"cell": {"a": 6.295, "c": 7.709}, "sites": [["K", "1a", 0, 0, 0], ["K", "2d", "1/3", "2/3", 0.3546], ["Ca", "2d", "1/3", "2/3", 0.84], ["Hg", "1b", 0, 0, 0.5], ["F", "3e", 0.5, 0, 0], ["F", "6i", 0.1715, 0.8285, 0.6668]], "relaxed_in": "r²SCAN", "before_relaxation": {"source": "a calculated one from the Alexandria database", "space_group": "P-3m1", "cell": {"a": 6.39, "c": 7.83}, "sites": [["K", "1a", 0, 0, 0], ["K", "2d", "1/3", "2/3", 0.3545], ["Ca", "2d", "1/3", "2/3", 0.841], ["Hg", "1b", 0, 0, 0.5], ["F", "3e", 0.5, 0, 0], ["F", "6i", 0.1717, 0.8283, 0.668]]}}, "values": {"formation_energy_eV_per_atom": -3.164, "energy_above_hull_meV_per_atom": 49, "cohesive_energy_eV_per_atom": 4.17, "band_gap_eV": 4.26, "gap_is_direct": false, "least_direct_gap_eV": 4.32, "density_g_per_cm3": 3.57, "volume_Å3_per_atom": 17.64, "magnetic_order": "none", "formation_energy_with_spin_orbit_eV_per_atom": -3.16, "band_gap_with_spin_orbit_eV": 4.13, "least_direct_gap_with_spin_orbit_eV": 4.18, "dimensions_of_bonding": 3, "is_polar": false, "nearest_neighbours_Å": {"Ca–F": 2.2, "Hg–F": 2.27, "K–F": 2.98}, "neighbours": {"K1": "12 F (6 at 3.15 and 6 at 3.18 Å) [KF₁₂ cuboctahedron]", "K2": "12 F (3 at 2.98, 6 at 3.15 and 3 at 3.28 Å) [KF₁₂ cuboctahedron]", "Ca": "6 F (3 at 2.20 and 3 at 2.21 Å) [CaF₆ octahedron]", "Hg": "6 F at 2.27 Å [HgF₆ octahedron]", "F1": "2 Ca at 2.20 Å (180° apart) and 4 K (2 at 3.15 and 2 at 3.28 Å)", "F2": "1 Ca at 2.21 Å, 1 Hg at 2.27 Å and 4 K (1 at 2.98, 2 at 3.15 and 1 at 3.18 Å)"}, "shortest_distances_of_other_pairs_Å": {"K–Ca": 3.74, "K–Hg": 3.8}, "lowest_mixture_of_other_formulas": [{"formula": "K2HgF4", "space_group": "Pbam", "share_of_atoms": 0.467, "formation_energy_eV_per_atom": -2.409, "structure_is_by_analogy": true}, {"formula": "CaF2", "space_group": "Fm-3m", "share_of_atoms": 0.4, "formation_energy_eV_per_atom": -4.245, "structure_is_from": "the Materials Project"}, {"formula": "KF", "space_group": "Fm-3m", "share_of_atoms": 0.133, "formation_energy_eV_per_atom": -2.929, "structure_is_from": "the Materials Project"}], "energy_above_that_mixture_meV_per_atom": 49}, "notes_on_the_results": {"notes": ["Through its 6 F, Ca shares corners with 3 Ca (Ca–F–Ca 180°) and 3 Hg. Through its 6 F, Hg shares corners with 6 Ca. That count leaves out K.", "No moments survive from a start with parallel spins.", "The band gap is indirect, from A to Γ. The least direct gap lies at Γ."]}, "run_times": {"relaxation_and_ground_state": ["The learned potential PET-MAD, first guess at the structure, which DFT may not use (15 atoms): 11 s on 4 vCPUs (AMD EPYC).", "r²SCAN single point, 3 runs (15 atoms): from 7 s (36 k-points) to 19 s (144 k-points) on 4 vCPUs (Intel Xeon), summing to 37 s.", "r²SCAN relaxation (15 atoms, 36 k-points, 4 steps): 14 s on 4 vCPUs (Intel Xeon).", "r²SCAN single point with band energies (15 atoms, 36 k-points, bands at 64 k-points): 12 s on 16 vCPUs (Intel Xeon).", "r²SCAN single point with band energies (15 atoms, 36 k-points, bands at 37 k-points): 19 s on 4 vCPUs (Intel Xeon).", "r²SCAN+SOC single point with band energies, 2 runs (15 atoms, 36 k-points): 6 s (bands at 9 k-points) and 8 s (with a search for the band edges over many further k-points) on 16 vCPUs (AMD EPYC).", "Together these used 12 vCPU-minutes."]}}